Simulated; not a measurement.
{"formula": "MnGeO3", "space_group": "C2/c", "property": "altermagnetism and spin splitting", "method": {"name": "r²SCAN+U (U = 1.7 eV on Mn)", "program": "dft", "known_error": "Its classing of a given order agreed with a second analysis for all 137 antiferromagnets in our tests, so it is as sure as the calculated order and structure."}, "notes": ["The remaining notes are on the crystal's structure and ground state.", "In our tests on oxides of divalent Mn or Ni, the gap in r²SCAN with a U was mostly too narrow, by up to 1.8 eV.", "r²SCAN+U can choose the wrong magnetic order, or give one to a crystal that really has none."], "structure": {"cell": {"a": 9.942, "b": 9.283, "c": 5.272, "beta": 101.61}, "sites": [["Mn", "4e", 0, 0.0955, 0.25], ["Mn", "4e", 0, 0.7239, 0.25], ["Ge", "8f", 0.2018, 0.4082, 0.2823], ["O", "8f", 0.1194, 0.0918, 0.6421], ["O", "8f", 0.1198, 0.2617, 0.1233], ["O", "8f", 0.1434, 0.4376, 0.5807]], "relaxed_in": "r²SCAN+U (U = 1.7 eV on Mn)", "starting_structure": "a calculated one from the Materials Project"}, "values": {"is_altermagnet": false, "largest_spin_moment_within_a_sphere_μB": 4.22}, "measured": ["Measured: ordered moment 4.29 μB (for Mn, 4 K, neutron powder diffraction)."], "ground_state": {"method": "r²SCAN+U", "program": "dft", "energy_above_hull_meV_per_atom": 0, "magnetic_order": "antiferromagnetic"}, "notes_on_the_results": {"notes": ["In the calculated order, spins are opposed in all of the Mn1–Mn2 pairs at 3.12 Å and in all of the Mn1–Mn1 pairs at 3.18 Å. An element's sites are numbered as they come in the structure. The real crystal's pattern can be another.", "It isn't an altermagnet, since an inversion takes one spin's atoms to the other's, which makes the two spins' bands the same at every k-point. None of the orders that were searched is one."]}}